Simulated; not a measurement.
{"formula": "RuRh4", "space_group": "I4/m", "property": "electric field gradients and quadrupole couplings", "method": {"name": "r²SCAN", "program": "dft", "known_error": "In our tests on 74 crystals, 83 quadrupole couplings of various elements lay typically 10% from the measured ones, and within 25% four times in five, though small ones can be far off."}, "notes": ["The gradients are for atoms at rest. Vzz is the tensor's principal value of largest size. A coupling is the size of eQVzz/h, for the isotope's tabulated quadrupole moment Q (Stone, IAEA, INDC(NDS)-0833, 2021)."], "caution": "Some of these results are doubtful; see the notes after them.", "values": {"sites": {"Ru": {"Vzz_1e21_V_per_m2": 0.26, "asymmetry": 0.0, "Vzz_axis": "along c", "isotope": "101Ru", "quadrupole_coupling_size_MHz": 2.86, "highest_NQR_line_MHz": 0.857}, "Rh": {"Vzz_1e21_V_per_m2": -0.28, "asymmetry": 0.0}}}, "structure": {"cell": {"a": 6.003, "c": 3.792}, "sites": [["Ru", "2a", 0, 0, 0], ["Rh", "8h", 0.2018, 0.3977, 0]], "relaxed_in": "r²SCAN", "starting_structure": "a calculated one from the Alexandria database"}, "ground_state": {"method": "r²SCAN", "program": "dft", "energy_above_hull_meV_per_atom": 19, "magnetic_order": "none"}, "notes_on_the_results": {"notes": ["By Löwdin's projections, Ru's d orbitals hold 7.17 electrons, and dxy + dx²−y² − (dxz + dyz)/2 − dz² is +0.01, with z along the axis of Vzz. These counts move charge from anions to cations, so they compare only between sites with like neighbours, and to about 0.03 electron. A positive imbalance makes Vzz more positive, but uneven p orbitals, which aren't counted, often outweigh it.", "At Rh, a coarser mesh of k-points may change the gradient by up to a quarter, or by 0.04 × 10²¹ V/m² where it is small."]}, "run_times": {"this_property": ["r²SCAN single point with electric field gradients (5 atoms, 6,000 k-points): 19 s on 16 vCPUs (Intel Xeon).", "r²SCAN single point with electric field gradients (5 atoms, 2,916 k-points): 26 s on 4 vCPUs (Intel Xeon).", "r²SCAN single point (5 atoms, 1,296 k-points): 27 s on 4 vCPUs (Intel Xeon).", "Together these used 8.6 vCPU-minutes."]}}